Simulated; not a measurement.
{"formula": "AmCm3(PO4)4", "space_group": "Cm", "property": "magnetic ground state among collinear orders", "method": {"name": "r²SCAN", "program": "dft", "known_error": "On compounds of Ce, Yb and the actinides in our tests, it told rightly whether a magnet has a net moment or is an antiferromagnet in 29 of 41, and gave moments to 30 of 43 that have no magnetic order."}, "notes": ["The moments are spins alone, and a site's is that within a sphere whose radius is about 0.4 of its atom's shortest bond.", "A label such as Cm1 counts that element's sites, in the structure's order.", "The values with spin–orbit coupling rest on a further run, with no atom moved and the spins started along c. All the others leave it out.", "Nearly all the compounds of Am and Cm from which the hull is built are copies of like elements' compounds, so a missing competing phase is likelier than usual.", "A partly filled 5f shell has several states in r²SCAN, and a calculation can end in one that is up to 0.1 eV per atom above the lowest, with another gap and another ranking of the magnetic orders. In our tests against measurement, r²SCAN bound trivalent americium too weakly, by about 0.8 eV for each Am atom, and tetravalent by 0.4. So it can make americium divalent where it really isn't.", "The moments on americium are the spins alone, without the orbital moment. In trivalent americium, the usual kind, the orbital moment cancels the spin, so americium may really have no moment.", "r²SCAN puts the filled 5f levels of americium too high and the empty ones too low, so the real gap may be much wider than r²SCAN's, as it was by 1.5 to 2 eV in our tests of three dioxides.", "The ground state's band edges weren't searched for again with spin–orbit coupling, so its gap with that may be too wide. The ground state's two gaps alone don't show whether spin–orbit coupling has inverted the bands.", "With spin–orbit coupling a gap in r²SCAN is usually too narrow, unless the bands are inverted, so it needn't be nearer the real one than the gap without."], "caution": "Some of these results are doubtful; see the notes after them.", "structure": {"cell": {"a": 9.417, "b": 7.084, "c": 9.418, "beta": 97.54}, "sites": [["Am", "2a", 0.0004, 0, 0.0003], ["Cm", "2a", 0.1253, 0, 0.6253], ["Cm", "2a", 0.5001, 0, 0.5003], ["Cm", "2a", 0.6253, 0, 0.1254], ["P", "2a", 0.2505, 0, 0.2506], ["P", "2a", 0.3758, 0, 0.8749], ["P", "2a", 0.7499, 0, 0.7499], ["P", "2a", 0.8748, 0, 0.3757], ["O", "2a", 0.2133, 0, 0.8835], ["O", "2a", 0.2411, 0, 0.413], ["O", "2a", 0.3849, 0, 0.7124], ["O", "2a", 0.4129, 0, 0.2413], ["O", "2a", 0.7123, 0, 0.3849], ["O", "2a", 0.7408, 0, 0.9124], ["O", "2a", 0.8834, 0, 0.2132], ["O", "2a", 0.9124, 0, 0.7408], ["O", "4b", 0.1733, 0.3283, 0.6733], ["O", "4b", 0.1738, 0.1715, 0.1739], ["O", "4b", 0.4524, 0.1712, 0.9519], ["O", "4b", 0.4516, 0.3284, 0.4522]], "relaxed_in": "r²SCAN", "starting_structure": "a guess, made by putting other elements into another crystal's structure, with its cell estimated from like compounds, by learned potentials and a fit to DFT's volumes"}, "values": {"magnetic_order": "ferrimagnetic", "kind_of_order_is_decided_in_this_method": true, "net_moment_μB_per_formula_unit": 0.0, "site_moments_μB": {"Am": [5.49, -5.49], "Cm1": [6.48, -6.48], "Cm2": [6.47, -6.47], "Cm3": [6.48, -6.48]}, "with_spin_orbit": {"sizes_of_spin_moments_μB": {"Am": 5.31, "Cm": 6.3}}, "without_it_on_the_same_k_points": {"sizes_of_spin_moments_μB": {"Am": 5.49, "Cm": 6.48}}}, "ground_state": {"method": "r²SCAN", "program": "dft", "energy_above_hull_meV_per_atom": 14}, "notes_on_the_results": {"notes": ["By their coarse meshes of k-points, the list's energies can be several meV off.", "Its opposed Am and Cm moments are equal, as in an antiferromagnet, and it counts as ferrimagnetic only because the cell that was calculated lacks the symmetry that relates their sites in the structure that is given. Spins are opposed in all of the Am–Cm1 pairs at 3.87 Å and in all of the Cm2–Cm3 pairs at 3.87 Å.", "This is the lowest state found from 37 collinear starts. The list's distances and energies, per Am or Cm atom, are from rougher runs with fewer k-points, on the structure relaxed from parallel spins. With the two compared states relaxed and with the full k-points, this state lies 14.5 meV per Am or Cm atom below parallel spins. The list leaves out further states, from −11.0 up.", "In its magnetic order, a distortion shifts atoms by up to 0.02 Å, which is averaged out in the structure that is given."]}}